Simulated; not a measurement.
{"property": "migration barrier of a dopant or an impurity", "host": "Sc2O3", "host_structure": "bixbyite", "guest": "Li", "defect": "interstitial Li", "charge": 1, "unpaired_electrons": 0, "choice_of_charge": "Only this charge was tried. It needn't be the stable one at a given Fermi level.", "definition": "The highest point of the lowest path that was found on which the guest can travel without end in at least one direction, counted from the defect's lowest form (a form is a relaxed local minimum), at a fixed charge and spin. As for diffusion in equilibrium, the path needn't pass through that form, though a guest that starts there has to get out of it first. The guest may take a host atom's site while that atom stays beside it (within 3.3 Å for the lowest form, unless the path has a lower one, and about 4.7 Å on the way, or 0.3 Å more in the larger cell). It leaves out the energy to form the defect, and any trapping at others.", "method": "Plane-wave PAW DFT in our DFT code, on the host's r²SCAN lattice, with the supercell fixed and all atoms free. Forms were relaxed from many starts and joined by climbing-image elastic bands, in r²SCAN at 420 eV, in 80 sites with one mean-value k-point. The search then went on from its low forms and hops in 320 sites with the Γ point. In all it took 76 relaxations and 25 bands in r²SCAN. r²SCAN's barrier is from single points on the deciding structures, at 520 eV with one mean-value k-point. HSE06's adds to each of those the change from r²SCAN to HSE06 in the 80-site cell, where both relaxed the forms and the bands. HSE06 had no search of its own. The barrier has no spin polarisation. Single points at 420 eV, with the searches' k-points, then tested the lowest form and the highest saddle against r²SCAN's triplet and, if that lay under 2.5 eV above, against a start with opposite spins. Warnings about magnetism can come from those. A charged cell has a uniform background, and no correction, which would nearly cancel in a barrier. There is no zero-point, thermal, spin–orbit or added dispersion term.", "known_errors": "Against measured barriers of interstitials, r²SCAN missed 13 in covalent semiconductors, mostly silicon, by 0.11 eV on average (at worst 0.75 too low); 5 of H, Li and He in TiO₂, SnO₂ and In₂O₃ by 0.42 eV on average (at worst 1.15 too low); and 10 loosely measured ones, most in nitrides, by 0.43 eV on average (at worst 1.15 too low). HSE06 did about as well. None was of a halogen or in HfO₂, ZrO₂ or Al₂O₃, and a measured barrier can include trapping or be along a harder direction. The search can miss a lower form or path. A second one, with other random starts and twice the effort, moved 3 of 97 barriers by over 0.1 eV. VASP, on the same structures, came within 0.02 eV of 18 r²SCAN barriers of closed-shell defects in hosts with a gap, on average, and 0.11 at worst.", "migration_barrier_eV": {"r2SCAN": 0.52, "HSE06": 0.54}, "r2SCAN_barrier_is_for_travel": "in all three dimensions", "directions": {"about": "These are r²SCAN's as relaxed, and those by extent count from form A. Directions and planes are in the conventional cell, and stand for their equivalents, which together may span more dimensions than one path does. All but the lowest had a lighter search, and so are upper bounds.", "r2SCAN_barriers_by_extent_of_travel_eV": {"in all three dimensions": 0.52}}, "path": {"about": "Structures and energies here are r²SCAN's as relaxed, before the final single points, and energies count from form A. A letter stands for all of a form's copies by symmetry, and a hop may be taken either way. Up to five of the lowest forms are listed, with those on the path. Other atoms than those named may lie well off their sites.", "forms": {"A": {"r2SCAN_energy_eV": 0.0, "is": "Li between the sites. Nearest to the guest are 2 O at 1.77 Å and 2 O at 2.01 Å."}, "B": {"r2SCAN_energy_eV": 0.15, "is": "Li between the sites. Nearest to the guest are 6 O at 2.11 Å and at least 6 Sc at 2.58 Å."}, "C": {"r2SCAN_energy_eV": 0.28, "is": "Li between the sites. Nearest to the guest are 6 O at 2.06 to 2.23 Å and 4 Sc at 2.39 to 2.50 Å."}}, "hops": [{"hop": 1, "between": ["C", "A"], "largest_moves": "Li by 2.0 Å", "r2SCAN_energies_along_it_eV": [0.28, 0.4, 0.52, 0.3, 0.0], "is_the_highest": true}], "a_sequence_of_hops_that_repeats": [1, 1], "at_the_highest_saddle": "Nearest to the guest are 3 O at 1.75 to 1.81 Å."}, "r2SCAN_as_relaxed_by_sites_in_the_supercell_eV": {"80": 0.53, "320": 0.52, "80, for the larger cell's form and saddle": 0.53}, "structures": {"about": "The cells are the host's r²SCAN ones. The atoms are those within 4.5 Å of the guest, in Å from it, as r²SCAN relaxed them. The saddle needn't lie beside the lowest form.", "space_group": "Ia-3 (206)", "conventional_cell_ang": [[9.835, 0.0, 0.0], [0.0, 9.835, 0.0], [0.0, 0.0, 9.835]], "supercell_ang": [[-9.835, 9.835, 9.835], [9.835, -9.835, 9.835], [9.835, 9.835, -9.835]], "lowest_form": ["Li 0.00 0.00 0.00", "O 0.93 -1.06 -1.06", "O -0.93 -1.06 1.06", "O 1.29 1.07 1.11", "O -1.29 1.07 -1.11", "Sc 0.00 2.44 0.00", "O 1.31 1.63 -1.51", "O -1.31 1.63 1.51", "Sc 0.05 0.26 -2.57", "Sc -0.05 0.26 2.57", "Sc 2.56 0.24 -0.38", "Sc -2.56 0.24 0.38", "Sc 0.00 -2.67 0.00", "O -3.54 -0.70 -1.16", "O 3.54 -0.70 1.16", "O 1.27 -1.16 3.41", "O -1.27 -1.16 -3.41", "O 1.29 -3.31 1.52", "O -1.29 -3.31 -1.52", "Sc 2.11 -2.25 -2.46", "Sc -2.11 -2.25 2.46", "O 1.42 -0.73 -3.76", "O -1.42 -0.73 3.76", "O 3.63 -1.16 -1.53", "O -3.63 -1.16 1.53", "O 0.96 3.86 1.08", "O -0.96 3.86 -1.08", "O 1.39 -3.76 -1.17", "O -1.39 -3.76 1.17", "Sc -2.10 2.68 -2.46", "Sc 2.10 2.68 2.46", "O -0.94 1.52 -3.85", "O 0.94 1.52 3.85", "Sc -2.80 -2.23 -2.46", "Sc 2.80 -2.23 2.46", "O 4.01 1.52 -1.08", "O -4.01 1.52 1.08"], "highest_saddle": ["Li 0.00 0.00 0.00", "O -0.47 -1.59 0.56", "O 1.64 0.28 0.57", "O -0.54 0.66 -1.60", "Sc 1.07 1.95 -0.82", "Sc -2.06 -0.82 -0.87", "Sc 0.68 -0.74 2.22", "O -2.74 0.56 0.61", "O -0.51 2.83 0.18", "O -0.87 0.59 2.78", "Sc 0.63 -0.68 -2.85", "O -0.91 -1.99 -2.14", "O 2.14 0.65 -2.13", "O 1.78 -2.04 -1.66", "Sc 0.27 -3.16 -0.74", "Sc 3.10 -0.67 -0.74", "Sc -1.82 2.11 1.72", "O 2.18 2.96 0.62", "Sc -1.83 -2.79 1.74", "O 1.81 0.69 3.27", "O -3.16 -2.13 0.21", "Sc 3.09 1.43 1.73", "O -3.27 0.26 -2.06", "O -0.52 -2.09 3.27", "Sc -1.83 1.42 -3.20", "O 2.19 -2.00 2.83", "O 1.75 3.37 -2.07", "O -0.44 0.27 -4.34", "Sc -3.93 1.78 -0.73", "O -0.43 3.28 2.88", "O 4.36 0.72 0.21", "O -0.89 -4.30 0.65"]}, "warnings_in_any_run_including_those_set_aside": {"cutoff_below_recommended": "The cutoff of 420 eV is below the recommended 500 eV.", "changed_orbitals": "An atom's p, d or f electrons moved to other orbitals or atoms between two SCF runs.", "neb_end_point": "The last end point is at least 0.323 eV higher than another geometry on the same side of the energy maximum, so the barrier from this end point is underestimated.", "lost_moment": "An atom or the cell lost its initial magnetic moment."}, "run_times": ["a first look at one charge, with several r²SCAN relaxations side by side, in our DFT code (81 atoms): 105 s on 16 vCPUs (AMD EPYC).", "a stretch of the search, which is many r²SCAN relaxations and elastic bands, in our DFT code, 2 runs (81 to 321 atoms): 1,345 to 1,861 s each on 16 vCPUs (AMD EPYC).", "r²SCAN single point, in our DFT code, 2 runs (81 atoms): 16 to 18 s each on 16 vCPUs (AMD EPYC).", "r²SCAN single point, at the higher cutoff and on the finer mesh, in our DFT code, 3 runs (321 atoms): 144 to 159 s each on 16 vCPUs (AMD EPYC).", "relaxations in r²SCAN and then in HSE06, in our DFT code, 2 runs (81 atoms): 72 to 75 s each on 16 vCPUs (AMD EPYC).", "elastic bands in r²SCAN and then in HSE06, with their ends' relaxations, in our DFT code (81 atoms): 276 s on 16 vCPUs (AMD EPYC).", "HSE06 single point, in our DFT code (81 atoms): 64 s on 16 vCPUs (AMD EPYC).", "r²SCAN single points that test a closed shell against spin-polarised states, in our DFT code, 3 runs (81 to 321 atoms): 45 to 288 s each on 16 vCPUs (AMD EPYC)."]}